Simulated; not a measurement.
{"formula": "LaHfNbO6", "space_group": "P-31c", "property": "band gap under pressure", "method": {"name": "r²SCAN, from cells of slightly less and more volume with the shape and atoms relaxed, at 0 K", "program": "dft", "known_error": "In our tests of r²SCAN on nine mostly stiff crystals without moments, the gap's dE/d ln V was on average 1.0 eV from the measured one and its dE/dP 7 meV per GPa, though a soft crystal's error per GPa can be many times that."}, "notes": ["The slopes leave out spin–orbit coupling, which can change them.", "The remaining notes are on the crystal's structure and ground state.", "In a wide-gap oxide of Ti, V, Nb, Ta, Mo or W, the gap in r²SCAN is typically 0 to 15% below the measured edge of absorption, by our tests."], "values": {"gap_slope_with_pressure_meV_per_GPa": 8.6, "gap_slope_with_log_volume_eV": -1.14, "least_direct_gap_slope_with_log_volume_eV": -1.65, "hydrostatic_bulk_modulus_GPa": 132}, "structure": {"cell": {"a": 5.392, "c": 10.233}, "sites": [["La", "2b", 0, 0, 0], ["Hf", "2c", "1/3", "2/3", 0.25], ["Nb", "2d", "2/3", "1/3", 0.25], ["O", "12i", 0.0117, 0.3742, 0.6424]], "relaxed_in": "r²SCAN", "starting_structure": "a calculated one from the Alexandria database"}, "ground_state": {"method": "r²SCAN", "program": "dft", "energy_above_hull_meV_per_atom": 69, "band_gap_eV": 4.29, "band_gap_with_spin_orbit_eV": 4.26, "magnetic_order": "none"}, "notes_on_the_results": {"notes": ["With 2% less and more volume (steps of 0.02 in ln V), and the shape and atoms relaxed, the pressure changes by +2.74 and −2.55 GPa, which is a bulk modulus of 132 GPa. Each 1% of volume changes a by 0.17% and c by 0.66%.", "The r²SCAN gap changes by +21 meV when squeezed and by −24 meV when stretched, so dE/d ln V is −1.14 eV and dE/dP is 8.6 meV per GPa.", "The least direct gap changes by +32 meV when squeezed and by −34 meV when stretched, so its dE/d ln V is −1.65 eV and its dE/dP is 12.5 meV per GPa."]}, "run_times": {"this_property": ["r²SCAN relaxation in a fixed cell, 5 runs (18 atoms, 196 k-points): from 8 s (1 step) to 15 s (4 steps) on 16 vCPUs (AMD EPYC), summing to 60 s.", "r²SCAN single point with band energies, 3 runs (18 atoms, 48 k-points, bands at 33 k-points): 15 to 19 s each on 4 vCPUs (AMD EPYC), summing to 52 s.", "Together these used 19 vCPU-minutes."]}}